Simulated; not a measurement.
{"kind": "a ferroelectric domain wall's energy and its barrier to moving", "material": "GaN", "phase": "wurtzite (P6₃mc), whose non-polar parent has flat hexagonal layers. That phase is assumed, and needn't be the stable one, nor switch in practice", "condition": "a bulk crystal strained across its polar axis, by −4% in both directions, with c relaxed, as in a film", "wall": "180° wall on (11-20), the armchair inversion boundary", "method": "Plane-wave PAW DFT at 0 K, with no applied field and no zero-point energy, in our DFT code, whose builds are named with the runs below. The main method is r²SCAN+rVV10, on whose forces the structures were relaxed. The periodic cell has 60 sites and two walls, and is 23 Å long. Its first two vectors are the single domain's, and its third was free, under that domain's own stress, so that the energies are enthalpies. The two domains were joined at a plane and relaxed, from 3 starts. The learned potential PET-MAD then relaxed 15 shaken or shifted copies of one wall, and found no other low form that passed our tests. The step is a climbing elastic band of 7 images, on which one wall moves by 1.52 Å to its next like place, everywhere at once. PET-MAD relaxed 4 starting paths, and DFT 1 of them, with steps that the potential proposed. All that was done again in r²SCAN and PBEsol, each from its own relaxed crystal. The values in LDA and HSE06 are single points on the main method's structures, stretched to each one's own lattice, which tend to agree better than separate relaxations would. Our DFT code's energies are on a 4×4×1 k-mesh through Γ, where the relaxations had it shifted, at a cutoff of 540 eV (510 in HSE06). Its search for lower electronic states was on for each of those points, which were closed shells, without spin. A real wall moves far more easily, by small nuclei and with the help of heat.", "numerical_checks": "In a few early wurtzites and PbTiO₃, VASP's wall energies and barriers on the same structures lay within 3% of these. In 19 walls a search three times as wide changed no energy by over 0.1%, and lowered no barrier by over 3.4 mJ/m² (7%). In short cells of 17 wurtzites and PbTiO₃ the RPA's wall energies lay 3 to 14% over r²SCAN's, and its barriers within 9%. In AgI, CuI and CuBr its energies were 25 to 290% higher, and its barriers up to 41%. In nine fluorites its energies lay within 3%, but for the Pbca wall's, which were about 10 mJ/m² (35 to 71%) lower, and its barriers were up to 54% higher. In longer cells GaN's values moved by under 1%, and the energy and barrier of PbTiO₃'s 90° wall by 1.5 and 11%.", "series": ["The 180° wall on (11-20), the armchair inversion boundary, in bulk GaN that is strained across its polar axis, changing the biaxial strain"], "lab_check": "No measured barrier or binding energy was found, nor any directly measured wall energy, so those are unchecked. The main method met five of six marks on walls' structure and gap, which were set beforehand. At GaN's (10-10) wall one domain's Ga layers lie 7.5 pm along c from the other's N layers, against a measured 8 ± 1 (7% less), and the wall expands by 4.7 pm, against 0 ± 4, which is the miss (1.7% of the planes' spacing; Labat et al., doi:10.1021/acsnano.5b03857). That plane is lower than (11-20), as is seen. The gap there is unchanged within 0.4%, where luminescence suggests a fall of 0.55% (arXiv:1607.04036). That met its mark only barely, so small changes of a gap shouldn't be trusted. In GaN with 31% Sc, the steps between facing columns are 2% larger for the metals, and 15% smaller for N, than those imaged in a film that its authors modelled at that share (arXiv:2312.08645).", "wall_energy_mJ_per_m2": {"r²SCAN+rVV10": 503.4, "r²SCAN": 472.0, "PBEsol": 469.6, "LDA": 512.9, "HSE06": 456.1}, "barrier_to_one_step_mJ_per_m2": {"r²SCAN+rVV10": 446.3, "r²SCAN": 439.3, "PBEsol": 428.6, "LDA": 458.2, "HSE06": 441.6}, "agreement": "The methods agree on the sign of the wall's energy, and span 11% of the largest value. The methods agree on the sign of the barrier, and span 6% of the largest value.", "frame": "The wall lies in the xy plane, with the domain A above it and B below, and a step moves it upwards, so that B grows. From the non-polar parent, A's cations are shifted against its anions towards +x, and B's towards −x, and at a 90° wall both towards +z as well. A row is a line of atoms along x.", "in_r²SCAN+rVV10": {"single_domain": {"lattice_Å": {"a": 3.05, "c": 5.277}, "tensile_stress_GPa": {"a": -20.9, "c": 0.0}, "change_of_polarisation_as_the_wall_passes_by_Berry_phases_µC_per_cm2": 304.4}, "expansion_across_the_wall_pm": 5, "offset_of_A's_cation_lattice_from_B's_along_x_and_y_pm": [78, 0], "rows_across_the_wall": {"columns": "element, height above the wall (Å), shift along x (Å) from the middle of its three anions in the basal plane and the two along c", "rows": ["Ga -5.3 -0.708", "Ga -5.3 -0.708", "Ga -3.8 -0.711", "Ga -3.8 -0.711", "Ga -2.3 -0.718", "Ga -2.3 -0.718", "Ga -0.8 -0.562", "Ga -0.8 -0.562", "Ga 0.8 0.562", "Ga 0.8 0.562", "Ga 2.3 0.718", "Ga 2.3 0.718", "Ga 3.8 0.711", "Ga 3.8 0.711", "Ga 5.3 0.708", "Ga 5.3 0.708"]}, "bonds_and_charges": {"about": "An ion's neighbours are the counter-ions within 1.27 times the mean of its three shortest bonds.", "in_a_domain": {"Ga": {"ions_by_number_of_neighbours": {"4": 2}, "shortest_mean_longest_bond_Å": [1.898, 1.906, 1.93], "least_and_most_Bader_charge": [1.68, 1.68]}, "N": {"least_and_most_Bader_charge": [-1.68, -1.68]}}, "within_2.9_Å_of_the_wall": {"Ga": {"ions_by_number_of_neighbours": {"4": 8}, "shortest_mean_longest_bond_Å": [1.856, 1.896, 1.951], "least_and_most_Bader_charge": [1.69, 1.69]}, "N": {"least_and_most_Bader_charge": [-1.7, -1.68]}}, "the_same_at_the_top_of_the_step": {"Ga": {"ions_by_number_of_neighbours": {"3": 1, "4": 7}, "shortest_mean_longest_bond_Å": [1.835, 1.891, 2.032], "least_and_most_Bader_charge": [1.66, 1.71]}, "N": {"least_and_most_Bader_charge": [-1.73, -1.68]}}}, "step": {"wall's_area_in_the_cell_Å2": 27.9, "images'_energies_meV": [0, 264, 646, 776, 671, 776, 645, 264, 0], "share_of_the_step's_dipole_by_formal_charges": [0.0, 0.11, 0.23, 0.34, 0.5, 0.66, 0.77, 0.89, 1.0], "furthest_move": "Ga, by 0.74 Å", "order": "The cell's 2 moving rows go one after another.", "field_that_would_tilt_every_image_below_the_start_to_first_order_MV_per_cm": 34.0}}, "in_r²SCAN": {"lattice_Å": {"a": 3.056, "c": 5.285}, "tensile_stress_GPa": {"a": -20.7, "c": 0.0}, "change_of_polarisation_as_the_wall_passes_by_Berry_phases_µC_per_cm2": 302.3}, "in_PBEsol": {"lattice_Å": {"a": 3.055, "c": 5.288}, "tensile_stress_GPa": {"a": -19.7, "c": 0.0}, "change_of_polarisation_as_the_wall_passes_by_Berry_phases_µC_per_cm2": 303.2}, "band_edges": {"about": "On the k-mesh, with the potentials lined up in the middles of the domains.", "r²SCAN+rVV10": {"gap_of_a_single_domain_eV": 2.426, "gap_of_the_cell_with_walls_eV": 2.549, "shifts_of_its_valence_and_conduction_edges_eV": [-0.03, 0.1]}, "HSE06": {"gap_of_a_single_domain_eV": 3.328, "gap_of_the_cell_with_walls_eV": 3.459, "shifts_of_its_valence_and_conduction_edges_eV": [-0.03, 0.1]}}, "structure_in_r²SCAN+rVV10": {"about": "The atoms within 5.5 Å of the plane where the domains were joined, in Å.", "cell": [[5.277, 0.0, 0.0], [0.0, 5.282, 0.0], [-0.001, 2.641, 22.979]], "atoms": ["Ga -0.393 4.313 -5.360", "Ga 2.245 0.795 -5.360", "N 0.315 0.792 -5.360", "N 2.954 4.316 -5.360", "Ga -0.394 1.674 -3.837", "Ga 2.244 3.434 -3.837", "N 0.315 3.434 -3.834", "N 2.953 1.674 -3.835", "Ga -0.398 4.319 -2.308", "Ga 2.241 0.789 -2.308", "N 0.324 0.785 -2.314", "N 2.962 4.324 -2.314", "Ga -0.372 1.698 -0.822", "Ga 2.266 3.410 -0.822", "N 0.315 3.422 -0.821", "N 2.953 1.686 -0.821", "Ga 0.365 4.339 0.829", "Ga 3.003 0.769 0.829", "N -0.322 0.781 0.828", "N 2.316 4.327 0.828", "Ga 0.390 1.677 2.315", "Ga 3.028 3.430 2.315", "N -0.331 3.426 2.321", "N 2.307 1.682 2.321", "Ga 0.386 4.315 3.844", "Ga 3.025 0.792 3.844", "N -0.323 0.793 3.842", "N 2.316 4.315 3.842", "Ga 0.385 1.672 5.367", "Ga 3.024 3.435 5.367", "N -0.323 3.433 5.366", "N 2.315 1.674 5.366"]}, "run_times": ["r²SCAN+rVV10 relaxation of the unit cell in our DFT code, with starts or steps proposed by the learned potential PET-MAD, and its Berry phases, 2 runs (4 atoms): 25 to 28 s each on 8 vCPUs (AMD EPYC).", "r²SCAN+rVV10 relaxations and elastic bands of a clean wall in our DFT code, with starts or steps proposed by the learned potential PET-MAD (60 atoms): 527 s on 8 vCPUs (AMD EPYC).", "r²SCAN+rVV10 single points in our DFT code, with a search for lower electronic states (60 atoms): 65 s on 8 vCPUs (AMD EPYC).", "LDA relaxation of the unit cell in our DFT code, with starts or steps proposed by the learned potential PET-MAD, and its Berry phases, 2 runs (4 atoms): 28 to 38 s each on 8 vCPUs (AMD EPYC).", "LDA single points in our DFT code, with a search for lower electronic states (60 atoms): 48 s on 8 vCPUs (AMD EPYC).", "HSE06 relaxation of the unit cell in our DFT code, with starts or steps proposed by the learned potential PET-MAD, 2 runs (4 atoms): 28 to 42 s each on 8 vCPUs (AMD EPYC).", "HSE06 single points in our DFT code, with a search for lower electronic states (60 atoms): 33 s on one H200.", "r²SCAN relaxation of the unit cell in our DFT code, with starts or steps proposed by the learned potential PET-MAD, and its Berry phases, 2 runs (4 atoms): 24 to 25 s each on 8 vCPUs (AMD EPYC).", "r²SCAN relaxations and elastic bands of a clean wall in our DFT code, with starts or steps proposed by the learned potential PET-MAD (60 atoms): 496 s on 8 vCPUs (AMD EPYC).", "r²SCAN single points in our DFT code, with a search for lower electronic states (60 atoms): 53 s on 8 vCPUs (AMD EPYC).", "PBEsol relaxation of the unit cell in our DFT code, with starts or steps proposed by the learned potential PET-MAD, and its Berry phases, 2 runs (4 atoms): 22 to 32 s each on 8 vCPUs (AMD EPYC).", "PBEsol relaxations and elastic bands of a clean wall in our DFT code, with starts or steps proposed by the learned potential PET-MAD (60 atoms): 476 s on 8 vCPUs (AMD EPYC).", "PBEsol single points in our DFT code, with a search for lower electronic states (60 atoms): 51 s on 8 vCPUs (AMD EPYC)."]}